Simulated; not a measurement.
{"formula": "Sc2N", "space_group": "R-3m", "property": "band gap", "method": {"name": "HSE06, without phonons or spin–orbit coupling", "program": "dft", "known_error": "In our tests HSE06 left no gap in two magnets that are measured to have one of about 1 eV or more."}, "notes": ["The calculation keeps the crystal's symmetry, so it could miss a gap that needs orbitals or charges to order, or atoms to pair."], "caution": "The crystal's structure or ground state is in some doubt; see the notes after the results.", "structure": {"cell": {"a": 3.22, "c": 32.254}, "sites": [["Sc", "6c", 0, 0, 0.1287], ["Sc", "6c", 0, 0, 0.2956], ["N", "3a", 0, 0, 0], ["N", "3b", 0, 0, 0.5]], "relaxed_in": "r²SCAN", "starting_structure": "a calculated one from the Alexandria database"}, "values": {"band_gap_eV": 0.0, "sizes_of_the_largest_moments_within_atomic_spheres_μB": {"Sc": 0.23}}, "ground_state": {"method": "r²SCAN", "program": "dft", "energy_above_hull_meV_per_atom": 53, "band_gap_eV": 0.0, "magnetic_order": "ferrimagnetic", "kind_of_order_is_decided_in_this_method": false}, "notes_on_the_results": {"notes": ["Neither spin has a gap at the Fermi level in HSE06.", "The remaining notes are on the crystal's structure and ground state.", "DFT often gives a metal weak moments that the real one lacks, so this one's may not be real."]}, "run_times": {"this_property": ["HSE06 single point with band energies (6 atoms, 169 k-points, bands at 7 k-points, spin-polarised): 2.9 min on 16 vCPUs (AMD EPYC)."]}}